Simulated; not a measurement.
{"material": "amorphous Zr₀.₉Si₀.₁O₁.₇₁N₀.₁₉ on monolayer WS₂", "family": "amorphous insulators on monolayer channels", "design": {"channel": "WS2", "host": "Zr", "guest": "Si", "share": 0.1, "nitrogen": 0.1}, "what": "one periodic stack of amorphous Zr₀.₉Si₀.₁O₁.₇₁N₀.₁₉ and monolayer WS₂, with two interfaces", "formula": "W12Zr35H8N8O70S24Si4", "method": "A stack is periodic, with one perfect trigonal prismatic sheet of 12 formula units between the two faces of a film of the insulator. The film was melted and quenched alone by the learned potential PET-MAD, with every mass set to 25 u, and four hydrogens on each face, which extra anions balance (two H₂O in an oxide). Restraints kept it within 21 Å, the anions apart, and each hydrogen on an anion near its face. That potential, with D3's dispersion, laid the sheet on the film and set the stack's height. Then r²SCAN+rVV10 relaxed its atoms for up to about eight steps at Γ, and r²SCAN at one other k-point lined up the sheet and the film's middle by the potentials at their atoms. The insulator's edges are medians over 6 cells of the glass alone, which PET-MAD quenched and r²SCAN relaxed. They are from PBE0 with 1/ε∞ of exact exchange, in one snapshot of PET-MAD's zero-point and 300 K vibrations. The sheet is cut from the 2H crystal, as r²SCAN+rVV10 relaxes that. Its edges are the free sheet's in HSE06, each moved as spin–orbit coupling moves r²SCAN's. The code is our DFT code, but for the crystal, the spin–orbit shifts and the glass's ε∞, which are VASP's.", "check_against_measurements": {"summary": "This method failed its check, against 20 barriers for holes by photoemission on MoS₂ and WS₂ of one or more layers. A change of insulator was 1.31 eV off (root mean square), where 0.5 was allowed and predicting no change gives 1.28. The values were 1.0 eV off, and the worst, one each of TiO₂ and ZnO, 2.5 eV. Three changes of channel on silica were 0.95 eV off, against 0.57. Six conduction edges by internal photoemission were from 0.4 eV too low to 1.4 eV too high. These figures are from before hydrogen was tethered to the anions in the melt. The channel's gap, which the barrier for electrons subtracts, is unchecked, as are the density, the permittivity and the bonds.", "properties": {}}, "caveats": ["The barriers rest on the dipoles of the film's faces, which the potential and the assumed amount of hydrogen set, and the standard errors leave that out. The potential feels no long-range field, and nothing keeps a film unpolarised. So a stack's barriers are for the film's middle, between faces whose own can differ by 2 eV. An insulator that is grown on a sheet may meet it quite differently, and its screening of the sheet's gap isn't included.", "A stack has a gap if r²SCAN gives it over 0.3 eV at its one k-point. The others are averaged in, and the mean is unsound if they are the majority.", "By our own rule, a cell is partly crystallised if its cations' strongest Bragg peak is over half a perfect crystal's. Glassy ones have 0.15 to 0.4 of it, and some lie between.", "The hybrid's gaps of these glasses can miss those of real films by about 2 eV either way. Silica's is 9.9 eV against a measured 8.9 (Afanas'ev and Stesmans, 2000).", "The quick quench leaves defects in some films, such as molecules of water, or silicon with under four anions."], "against_photoemission": "This very pair wasn't compared. In the check's ZrO₂ on monolayer WS₂, the barrier for holes is 0.57 eV below one group's measured value. Nitrogen moves the valence edge, and this design may miss by another amount.", "this_stack": {"electron_barrier_ev": 1.464, "hole_barrier_ev": 1.591, "r2scan_gap_at_one_k_point_ev": 2.439}, "mean_of_all_stacks": {"electron_barrier_ev": 1.427, "hole_barrier_ev": 1.63, "percent_with_a_gap": 100.0}, "partly_crystallised": false, "strongest_bragg_peak_of_the_cations": 0.299, "closest_pair_across_without_hydrogen": {"atoms": "S–O", "angstrom": 2.89}, "hydrogens_on_no_anion": 0, "oxygens_with_two_or_more_hydrogens": 0, "silicons_with_under_four_anions": 0, "quench_ps": 13.8, "structure_from_learned_potential": {"lattice_angstrom": [[10.97, 0.0, 0.0], [-5.485, 9.5, 0.0], [0.0, 0.0, 24.616]], "sites_fractional": [["W", 0.2019, 0.7012, 0.0639], ["S", 0.8691, 0.3681, 0.001], ["S", 0.8695, 0.369, 0.1281], ["W", 0.3692, 0.0354, 0.0644], ["S", 0.0356, 0.701, 0.0003], ["S", 0.0362, 0.7023, 0.1276], ["W", 0.2021, 0.2003, 0.0646], ["S", 0.8706, 0.8689, 0.9995], ["S", 0.8689, 0.8682, 0.1267], ["W", 0.3688, 0.5363, 0.0642], ["S", 0.0376, 0.2028, 0.0006], ["S", 0.0364, 0.2014, 0.127], ["W", 0.5363, 0.8696, 0.0623], ["S", 0.2026, 0.5347, 0.0007], ["S", 0.2031, 0.5361, 0.1278], ["W", 0.5367, 0.368, 0.065], ["S", 0.2037, 0.036, 0.0005], ["S", 0.2018, 0.034, 0.1277], ["W", 0.7044, 0.7019, 0.0624], ["S", 0.3691, 0.3688, 0.0026], ["S", 0.3687, 0.3691, 0.128], ["W", 0.8699, 0.0351, 0.0632], ["S", 0.5353, 0.7007, 0.9994], ["S", 0.5401, 0.706, 0.1242], ["W", 0.7025, 0.2023, 0.0645], ["S", 0.3681, 0.869, 0.0001], ["S", 0.3706, 0.8682, 0.127], ["W", 0.8696, 0.5352, 0.0641], ["S", 0.536, 0.2019, 0.0015], ["S", 0.5353, 0.2013, 0.1284], ["W", 0.0362, 0.8682, 0.0636], ["S", 0.7014, 0.5322, 0.0003], ["S", 0.7035, 0.5371, 0.1272], ["W", 0.0361, 0.3689, 0.0643], ["S", 0.7035, 0.037, 0.9999], ["S", 0.7022, 0.0341, 0.1264], ["O", 0.647, 0.9718, 0.5727], ["Zr", 0.6348, 0.8576, 0.6447], ["O", 0.7544, 0.1661, 0.7671], ["O", 0.0485, 0.2494, 0.5467], ["O", 0.9636, 0.8496, 0.486], ["Zr", 0.2913, 0.4183, 0.7499], ["N", 0.878, 0.9671, 0.8216], ["Zr", 0.2729, 0.7134, 0.7002], ["O", 0.1455, 0.6176, 0.2837], ["O", 0.9295, 0.5039, 0.3486], ["Zr", 0.51, 0.8898, 0.4018], ["O", 0.9542, 0.7594, 0.6011], ["O", 0.1697, 0.7646, 0.5196], ["Zr", 0.8489, 0.1697, 0.5909], ["Zr", 0.0046, 0.3846, 0.2962], ["Si", 0.283, 0.0995, 0.2988], ["O", 0.4353, 0.5898, 0.2226], ["Zr", 0.9343, 0.8851, 0.6675], ["O", 0.4373, 0.6717, 0.616], ["Zr", 0.3341, 0.2423, 0.493], ["Zr", 0.9058, 0.3018, 0.7177], ["O", 0.823, 0.4358, 0.6021], ["Zr", 0.5407, 0.2397, 0.3987], ["Zr", 0.9452, 0.5802, 0.6596], ["O", 0.0895, 0.7422, 0.4015], ["Si", 0.624, 0.8906, 0.5144], ["O", 0.8897, 0.6556, 0.2732], ["N", 0.949, 0.2385, 0.3567], ["O", 0.8619, 0.5716, 0.5024], ["O", 0.7503, 0.3537, 0.4379], ["O", 0.4155, 0.1315, 0.3378], ["Zr", 0.6884, 0.5233, 0.7444], ["O", 0.5573, 0.7352, 0.4219], ["O", 0.0676, 0.0163, 0.7263], ["O", 0.0695, 0.2761, 0.7541], ["O", 0.4649, 0.3781, 0.435], ["O", 0.3685, 0.9052, 0.5952], ["O", 0.2367, 0.0647, 0.8062], ["O", 0.5623, 0.2073, 0.5835], ["Zr", 0.8312, 0.205, 0.4334], ["N", 0.425, 0.5298, 0.3288], ["Zr", 0.0867, 0.1588, 0.3895], ["O", 0.6048, 0.8724, 0.7979], ["N", 0.2737, 0.0409, 0.5301], ["O", 0.3337, 0.1827, 0.2416], ["O", 0.7911, 0.2333, 0.524], ["Zr", 0.0767, 0.1153, 0.7956], ["O", 0.0696, 0.5347, 0.7116], ["O", 0.6614, 0.3886, 0.8106], ["O", 0.3835, 0.7882, 0.3432], ["O", 0.3404, 0.6113, 0.7457], ["O", 0.5763, 0.4462, 0.246], ["O", 0.7419, 0.1677, 0.6588], ["O", 0.2281, 0.1019, 0.431], ["Zr", 0.1624, 0.9029, 0.4583], ["Zr", 0.6175, 0.2651, 0.6626], ["Zr", 0.5553, 0.0091, 0.7646], ["N", 0.7933, 0.413, 0.711], ["O", 0.4728, 0.4162, 0.763], ["Zr", 0.0627, 0.7271, 0.3164], ["O", 0.3358, 0.3351, 0.567], ["O", 0.3055, 0.3829, 0.6678], ["O", 0.1483, 0.837, 0.6773], ["O", 0.1975, 0.3084, 0.4575], ["N", 0.0136, 0.407, 0.4579], ["Zr", 0.5009, 0.5122, 0.6113], ["O", 0.6438, 0.1256, 0.3773], ["Zr", 0.3462, 0.6371, 0.2886], ["Zr", 0.2891, 0.6866, 0.5605], ["O", 0.2233, 0.2028, 0.3242], ["Zr", 0.7134, 0.3701, 0.5289], ["O", 0.256, 0.299, 0.8214], ["Zr", 0.4319, 0.2546, 0.8191], ["Zr", 0.7369, 0.4595, 0.2861], ["O", 0.8637, 0.6874, 0.7018], ["O", 0.5859, 0.4441, 0.666], ["Zr", 0.3717, 0.3812, 0.2635], ["Zr", 0.2595, 0.9933, 0.7329], ["O", 0.7861, 0.3029, 0.2754], ["Zr", 0.4577, 0.0326, 0.5272], ["O", 0.7658, 0.8837, 0.7149], ["Zr", 0.8114, 0.7063, 0.5398], ["O", 0.7143, 0.9429, 0.3618], ["O", 0.3096, 0.853, 0.7609], ["O", 0.5199, 0.2234, 0.4859], ["O", 0.1304, 0.0441, 0.6246], ["O", 0.7157, 0.8151, 0.5089], ["O", 0.6209, 0.5066, 0.5471], ["Zr", 0.1611, 0.2401, 0.6166], ["Si", 0.7345, 0.8479, 0.7825], ["O", 0.4546, 0.8101, 0.5084], ["O", 0.1529, 0.6535, 0.6204], ["Si", 0.1179, 0.369, 0.4959], ["O", 0.7022, 0.6876, 0.7868], ["Zr", 0.5521, 0.5569, 0.3922], ["Zr", 0.9461, 0.5373, 0.4314], ["O", 0.6252, 0.4181, 0.354], ["N", 0.4641, 0.1367, 0.7193], ["O", 0.862, 0.9954, 0.6205], ["O", 0.925, 0.0893, 0.4493], ["O", 0.2363, 0.5073, 0.5269], ["O", 0.6625, 0.0085, 0.4678], ["O", 0.0096, 0.2819, 0.6471], ["O", 0.5967, 0.9428, 0.2567], ["Zr", 0.8096, 0.8705, 0.4205], ["O", 0.4982, 0.0942, 0.8315], ["Zr", 0.1761, 0.8868, 0.5905], ["O", 0.3923, 0.9659, 0.4435], ["O", 0.1773, 0.9316, 0.2962], ["O", 0.1965, 0.4196, 0.2669], ["O", 0.6901, 0.7131, 0.6175], ["O", 0.7639, 0.6752, 0.403], ["O", 0.9815, 0.9559, 0.374], ["N", 0.9198, 0.1762, 0.2495], ["O", 0.5012, 0.8766, 0.6934], ["Zr", 0.7425, 0.0921, 0.3069], ["O", 0.4436, 0.2818, 0.8971], ["H", 0.5933, 0.959, 0.2184], ["H", 0.536, 0.6342, 0.2192], ["H", 0.8939, 0.1787, 0.21], ["H", 0.9923, 0.1444, 0.25], ["H", 0.4688, 0.0467, 0.866], ["H", 0.8389, 0.9782, 0.8577], ["H", 0.7107, 0.3366, 0.8077], ["H", 0.3925, 0.3178, 0.9167]]}, "structure_after_r2scan": {"lattice_angstrom": [[10.97, 0.0, 0.0], [-5.485, 9.5, 0.0], [0.0, 0.0, 24.616]], "sites_fractional": [["W", 0.2358, 0.7346, 0.0616], ["S", 0.9029, 0.4014, 0.9982], ["S", 0.9034, 0.402, 0.1259], ["W", 0.4031, 0.0687, 0.0617], ["S", 0.0693, 0.7342, 0.9977], ["S", 0.0697, 0.7352, 0.1255], ["W", 0.2358, 0.2333, 0.0616], ["S", 0.9033, 0.9018, 0.9973], ["S", 0.903, 0.9013, 0.1251], ["W", 0.4026, 0.569, 0.0622], ["S", 0.07, 0.2351, 0.9978], ["S", 0.0701, 0.2344, 0.1251], ["W", 0.5698, 0.9021, 0.0609], ["S", 0.2363, 0.5681, 0.998], ["S", 0.2357, 0.5686, 0.1257], ["W", 0.5701, 0.401, 0.0622], ["S", 0.2364, 0.0677, 0.9976], ["S", 0.2355, 0.0667, 0.1253], ["W", 0.7369, 0.7349, 0.061], ["S", 0.4032, 0.403, 0.9994], ["S", 0.4017, 0.4, 0.1255], ["W", 0.903, 0.068, 0.0613], ["S", 0.5691, 0.7344, 0.9975], ["S", 0.572, 0.7374, 0.1241], ["W", 0.7361, 0.2351, 0.062], ["S", 0.4024, 0.9019, 0.9977], ["S", 0.4032, 0.9015, 0.1252], ["W", 0.903, 0.5683, 0.0617], ["S", 0.5705, 0.2353, 0.9982], ["S", 0.5693, 0.2345, 0.1262], ["W", 0.0697, 0.9014, 0.0613], ["S", 0.7359, 0.5669, 0.9978], ["S", 0.7368, 0.569, 0.1254], ["W", 0.0699, 0.4018, 0.0618], ["S", 0.7366, 0.0693, 0.9976], ["S", 0.7358, 0.0676, 0.1249], ["O", 0.6379, 0.9621, 0.573], ["Zr", 0.6235, 0.848, 0.6453], ["O", 0.74, 0.1526, 0.7667], ["O", 0.0387, 0.2405, 0.5479], ["O", 0.9555, 0.8417, 0.4865], ["Zr", 0.2785, 0.4065, 0.7508], ["N", 0.8643, 0.9517, 0.8221], ["Zr", 0.261, 0.7011, 0.7011], ["O", 0.1384, 0.611, 0.2818], ["O", 0.9258, 0.4966, 0.3488], ["Zr", 0.5007, 0.8838, 0.4013], ["O", 0.9435, 0.7482, 0.6009], ["O", 0.1602, 0.754, 0.5199], ["Zr", 0.8394, 0.1598, 0.5914], ["Zr", 0.9998, 0.3784, 0.297], ["Si", 0.2778, 0.0952, 0.2989], ["O", 0.43, 0.5873, 0.2217], ["Zr", 0.9212, 0.8713, 0.6676], ["O", 0.4271, 0.6618, 0.6173], ["Zr", 0.3271, 0.2341, 0.4939], ["Zr", 0.8936, 0.2894, 0.7185], ["O", 0.8139, 0.4275, 0.6025], ["Zr", 0.5341, 0.2358, 0.3988], ["Zr", 0.9359, 0.5711, 0.6605], ["O", 0.0807, 0.7336, 0.4024], ["Si", 0.6142, 0.8805, 0.5145], ["O", 0.8849, 0.6529, 0.2763], ["N", 0.9417, 0.2303, 0.3576], ["O", 0.8523, 0.5617, 0.5026], ["O", 0.7424, 0.3456, 0.4376], ["O", 0.4111, 0.1265, 0.3374], ["Zr", 0.6755, 0.5104, 0.7451], ["O", 0.5511, 0.731, 0.4216], ["O", 0.0529, 0.0047, 0.7267], ["O", 0.0571, 0.2642, 0.7556], ["O", 0.4568, 0.37, 0.4349], ["O", 0.3572, 0.8948, 0.5961], ["O", 0.2248, 0.0513, 0.8049], ["O", 0.5529, 0.1979, 0.5837], ["Zr", 0.8208, 0.1943, 0.4338], ["N", 0.4247, 0.5277, 0.3284], ["Zr", 0.0804, 0.1516, 0.3904], ["O", 0.5914, 0.8596, 0.7986], ["N", 0.2654, 0.0322, 0.5306], ["O", 0.329, 0.1808, 0.242], ["O", 0.7803, 0.2228, 0.5246], ["Zr", 0.0627, 0.1015, 0.7966], ["O", 0.0588, 0.5234, 0.7129], ["O", 0.6471, 0.3738, 0.8111], ["O", 0.3649, 0.775, 0.346], ["O", 0.3299, 0.6004, 0.7463], ["O", 0.5759, 0.4447, 0.2452], ["O", 0.7309, 0.1569, 0.6586], ["O", 0.2232, 0.095, 0.4314], ["Zr", 0.1556, 0.8956, 0.4584], ["Zr", 0.607, 0.2547, 0.663], ["Zr", 0.5406, 0.995, 0.7662], ["N", 0.7828, 0.4028, 0.7116], ["O", 0.4597, 0.4033, 0.7635], ["Zr", 0.0611, 0.7229, 0.3172], ["O", 0.3247, 0.3231, 0.5686], ["O", 0.2934, 0.3706, 0.6693], ["O", 0.1296, 0.8202, 0.678], ["O", 0.1884, 0.2984, 0.4588], ["N", 0.004, 0.3974, 0.4593], ["Zr", 0.4902, 0.5023, 0.6115], ["O", 0.6351, 0.1173, 0.3777], ["Zr", 0.3417, 0.6338, 0.2888], ["Zr", 0.2775, 0.6763, 0.5608], ["O", 0.2166, 0.1954, 0.3254], ["Zr", 0.7052, 0.3608, 0.5292], ["O", 0.2442, 0.2842, 0.8219], ["Zr", 0.4185, 0.2409, 0.8192], ["Zr", 0.7332, 0.4555, 0.2866], ["O", 0.8491, 0.6742, 0.7019], ["O", 0.5746, 0.4339, 0.6663], ["Zr", 0.3722, 0.3808, 0.2638], ["Zr", 0.2451, 0.9824, 0.7314], ["O", 0.7797, 0.2954, 0.2764], ["Zr", 0.45, 0.0239, 0.5284], ["O", 0.753, 0.8708, 0.7155], ["Zr", 0.8024, 0.6971, 0.5394], ["O", 0.7101, 0.9391, 0.3625], ["O", 0.2985, 0.845, 0.7604], ["O", 0.5115, 0.2137, 0.4859], ["O", 0.1233, 0.0325, 0.6265], ["O", 0.708, 0.8076, 0.5087], ["O", 0.6105, 0.4974, 0.5475], ["Zr", 0.15, 0.2279, 0.6182], ["Si", 0.721, 0.8345, 0.7829], ["O", 0.4451, 0.7994, 0.5098], ["O", 0.144, 0.641, 0.6219], ["Si", 0.1089, 0.3596, 0.497], ["O", 0.6874, 0.6738, 0.7875], ["Zr", 0.545, 0.551, 0.3936], ["Zr", 0.9385, 0.5291, 0.4318], ["O", 0.6188, 0.4137, 0.354], ["N", 0.4525, 0.1271, 0.7194], ["O", 0.8535, 0.986, 0.6212], ["O", 0.917, 0.0812, 0.4498], ["O", 0.2298, 0.4976, 0.5276], ["O", 0.6509, 0.9992, 0.4685], ["O", 0.9991, 0.2708, 0.6481], ["O", 0.5781, 0.929, 0.2613], ["Zr", 0.8041, 0.8635, 0.4213], ["O", 0.4854, 0.0812, 0.8333], ["Zr", 0.1658, 0.8773, 0.5905], ["O", 0.3815, 0.9538, 0.4447], ["O", 0.1731, 0.9269, 0.2958], ["O", 0.1948, 0.4165, 0.2697], ["O", 0.6814, 0.705, 0.6182], ["O", 0.7562, 0.6662, 0.4065], ["O", 0.9769, 0.9477, 0.3756], ["N", 0.9157, 0.1691, 0.25], ["O", 0.4909, 0.8669, 0.6942], ["Zr", 0.7372, 0.085, 0.307], ["O", 0.4238, 0.2631, 0.8982], ["H", 0.5568, 0.9479, 0.2252], ["H", 0.531, 0.6355, 0.2174], ["H", 0.8882, 0.1694, 0.2106], ["H", 0.9876, 0.1363, 0.2507], ["H", 0.4516, 0.0327, 0.8675], ["H", 0.827, 0.954, 0.8598], ["H", 0.6977, 0.3226, 0.8101], ["H", 0.3731, 0.3056, 0.9135]]}, "definitions": "The barrier for holes is the channel's valence edge less the insulator's, and that for electrons is the insulator's conduction edge less the channel's. By our own rule, the glass's valence edge passes over one filled level for every 20 anions, which in oxides usually puts it 0.2 to 0.7 eV under the highest, and with nitrogen can put it further. Its conduction edge passes over up to as many empty levels that are spread over fewer than ten atoms.", "run_times": ["r²SCAN and HSE06 on the channel in our DFT code, 2 runs (3 to 12 atoms): 22 to 28 s each on 16 vCPUs (AMD EPYC, Intel Xeon).", "melt, quench and vibrations of the glass with PET-MAD, 6 runs (102 atoms): 2,022 to 2,582 s each on 4 vCPUs (AMD EPYC).", "r²SCAN relaxation of the glass in our DFT code, 6 runs (102 atoms): 144 to 319 s each on 16 vCPUs (AMD EPYC, Intel Xeon).", "levels of the glass in our DFT code, once with HSE06 and twice with dielectric-dependent PBE0, 6 runs (102 atoms): 202 to 369 s each on 16 vCPUs (AMD EPYC).", "melt and quench of the film with PET-MAD, 16 runs (125 atoms): 2,022 to 3,255 s each on 4 vCPUs (AMD EPYC).", "relaxation of the sheet on the film with PET-MAD and D3, 16 runs (161 atoms): 455 to 691 s each on 4 vCPUs (AMD EPYC).", "r²SCAN+rVV10 relaxation of the stack in our DFT code, 16 runs (161 atoms): 67 to 342 s each on 16 vCPUs (AMD EPYC, Intel Xeon)."]}